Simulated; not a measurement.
{"formula": "V3AuC", "space_group": "Pm-3m", "property": "electric field gradients and quadrupole couplings", "method": {"name": "r²SCAN", "program": "dft", "known_error": "In our tests on 74 crystals, none a known magnet or with a U, 83 quadrupole couplings lay typically 10% from the measured ones, but small ones can be far off, and in four salts with nearly degenerate d orbitals Fe's Mössbauer splittings were mostly 1.6 to 3 times too large."}, "notes": ["The gradients are for atoms at rest. Vzz is the tensor's principal value of largest size. A coupling is the size of eQVzz/h, for the isotope's tabulated quadrupole moment Q (Stone, IAEA, INDC(NDS)-0833, 2021).", "Spin–orbit coupling is left out, which can move the gradients at and beside Au. In our tests it moved some heavy elements' by next to nothing, and Bi's in Bi₂Se₃ by over half.", "The gradients are those of the magnetic state, whose order, uneven filling of the orbitals or slight distortion can give a site a gradient or an asymmetry that the structure's symmetry forbids. Where it makes a site's atoms differ, the largest is given. An NQR line leaves out the hyperfine field of that order, which would split it.", "The remaining notes are on the crystal's structure and ground state.", "r²SCAN can give a metal moments that are too large, or that the real one lacks, and can choose the wrong order."], "caution": "The crystal's structure or ground state is in some doubt; see the notes after the results.", "values": {"sites": {"V": {"Vzz_1e21_V_per_m2": -8.9, "asymmetry": 0.01, "Vzz_axis": "along ⟨100⟩ (towards a neighbouring C)", "isotope": "51V", "quadrupole_coupling_size_MHz": 11.2, "highest_NQR_line_MHz": 2.4}, "Au": {"Vzz_1e21_V_per_m2": null}, "C": {"Vzz_1e21_V_per_m2": 0.0}}}, "structure": {"cell": {"a": 4.013}, "sites": [["V", "3c", 0, 0.5, 0.5], ["Au", "1a", 0, 0, 0], ["C", "1b", 0.5, 0.5, 0.5]], "relaxed_in": "r²SCAN", "starting_structure": "a calculated one from the Alexandria database"}, "ground_state": {"method": "r²SCAN", "program": "dft", "energy_above_hull_meV_per_atom": 23, "magnetic_order": "antiferromagnetic"}, "notes_on_the_results": {"notes": ["In 10²¹ V/m², Vzz comes out as +1.05 (asymmetry 0.00) at Au. That isn't given as a value, since this run lacks the harder PAW data that we use for that element.", "Among the atoms of V, Vzz lies along 3 different directions.", "By Löwdin's projections, V's d orbitals hold 3.87 electrons, and dxy + dx²−y² − (dxz + dyz)/2 − dz² is +0.04, with z along the axis of Vzz. These counts move charge from anions to cations, so they compare only between sites with like neighbours, and to about 0.03 electron. A positive imbalance makes Vzz more positive, but uneven p orbitals, which aren't counted, often outweigh it.", "The remaining notes are on the crystal's structure and ground state.", "In its magnetic order, a distortion shifts atoms by up to 0.01 Å, which is averaged out in the structure that is given."]}, "run_times": {"this_property": ["r²SCAN single point with electric field gradients, 2 runs (10 atoms, spin-polarised): 81 s (1,440 k-points) and 2.2 min (3,072 k-points) on 16 vCPUs (AMD EPYC).", "r²SCAN single point (10 atoms, 864 k-points, spin-polarised): 62 s on 16 vCPUs (AMD EPYC).", "Together these used 73 vCPU-minutes."]}}